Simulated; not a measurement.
{"series": "Guests making the same hops into vacancies of amorphous W₄N, in which only the guest changes", "guest": "Na", "host": "amorphous W₄N", "what": "One Na atom on a site of W, hopping into a vacancy of that site's element beside it. A real glass needn't diffuse by vacancies, which can close up, above all when it's warm.", "method": "Plane-wave PAW DFT in our DFT code, in neutral cells at the host's own lattice, with a Gaussian smearing of 0.1 eV and no vibrational terms. r²SCAN relaxed the atoms to about 0.025 eV/Å, and ran climbing-image elastic bands to 0.06, at the one k-point (¼, ¼, ¼) and without the program's default test that a top has only one unstable direction. Its energies are single points with a search for lower electronic states, on a shifted 2×2×2 mesh, with a smooth cutoff centred on 510 eV, and are extrapolated to no smearing. PBEsol and RPBE have the same structures, scaled to the host's volume in that functional, with no relaxation or search of their own, so a very low barrier can come out negative. They start from r²SCAN's state, or for a foreign guest from V to Ni afresh, with a moment on it.", "search": "The learned potential PET-MAD-S 1.6 tried 24 random vacancies, each with up to three of its nearest like atoms. 24 stayed open at both ends of a hop with a barrier, and each took its easiest such hop. r²SCAN ran 12 of them for the host's own atom, and these are among those that it confirmed. So they aren't a fair sample of all its sites, and probably favour that atom over a guest. A guest starts from that atom's band. The potential also relaxed three bowed paths for it, and r²SCAN ran the lowest that went another way, if that was about as low. Other neighbours' hops, and the vacancy's way back round the guest, weren't tried.", "definitions": "The substitution energy is that of exchanging a host atom for the guest, with both elements as reservoirs. It and the binding count from any lower state to which the host relaxed once its atom was put back (host_settled_by_eV). A vacancy's formation energy is against its own element too. The binding is positive where the guest makes the vacancy cheaper to form. The barrier is the path's top over its start. The activation over the host's own atom is the guest's barrier, less that atom's on the same hop and less the binding. An element's reference is its crystal, relaxed in each functional: body-centred cubic Na; body-centred cubic W. A rate is (kT/h) exp(−barrier/kT), with that prefactor assumed, for a guest that is already at the start. It ignores the hop back, and so is no rate of diffusion. Neighbours lie within 0.45 Å of the sum of the two covalent radii. Charges and volumes are Bader's, and are null where the program warned of unstable basins at or beside the guest, and for Be, whose charges proved erratic. Moments are Hirshfeld's, and in a host that is otherwise no magnet a small one on the cell alone may be an artefact. atoms_near lists those within 3.6 Å of the guest, by their x, y and z from it in Å. band is at the one k-point, and gives each image's distance of the guest from its start in Å, and its energy in eV. Of the other bands, an unfinished one was usually stopped as too high, so its top is no saddle, and one to no well ends under 0.05 eV below its top. band's_warnings are the program's own codes. estimated_change_at_a_relaxed_volume_eV comes from the pressures and the bulk modulus, and isn't included in any value.", "lab_check": "This sort of host hasn't been checked. In metallic glasses, changes between guests in the main method's mean activation over the host's own atom missed those in measured activation energies of diffusion by 105% of their size.", "known_errors": "Sites differ, and one guest's barriers in one host scatter by a median 60% of their mean. A missed path leaves a barrier too high. Twice as many bowed paths from another seed moved 48 barriers by a mean of 0.000 eV (0.0% of their mean size). Going from the one k-point to the mesh moved 1309 barriers of voids and vacancies by a mean of 0.05 eV (5% of their mean size), and a 3×3×3 mesh then moved 16 voids' barriers by a mean of 0.02 eV (1% of their mean size). VASP's r²SCAN, on the same structures, differed from 23 barriers by a mean of 0.005 eV (0.5% of their mean size). The test of a top's order left 13 voids' barriers unchanged, 12 of them in metallic glasses. Three more, in trial cells of nitrides, gave no comparison, as the repeat found a lower start. No larger cell was tried.", "the_host": {"cells": "3 periodic cells with no surface, chosen from four or five for a low energy and no strong Bragg peak, though so small a cell can be partly ordered or demixed. Learned potentials quenched them from the melt (NEP89, under 1 GPa, at about 200 and 600 K/ps; PET-MAD-S 1.6 at about 1000 K/ps), with springs to keep hot anions from pairing. The learned PET-MAD-S 1.6 annealed each briefly and kept whichever of 550 or more local disturbances, swaps of unlike atoms among them, lowered it, and r²SCAN relaxed it to about zero stress. Such a glass can still settle further, and a deposited film can be more porous, less pure or crystalline.", "atoms_in_a_cell": {"N": 20, "W": 80}, "in_r²SCAN_without_spin": {"density_g_cm3": 17.42, "one_cell's_rough_bulk_modulus_GPa": 300, "states_at_the_Fermi_level_per_eV_and_atom": 0.53, "mean_Bader_charges_e": {"N": -1.56, "W": 0.39}}}, "over_the_hops": {"on_W_sites": {"substitution_energy_eV": {"count": 4, "mean": {"r²SCAN": 2.85, "PBEsol": 2.99, "RPBE": 2.98}, "r²SCAN's_range": [1.98, 3.97], "r²SCAN's_standard_error": 0.43, "methods'_agreement_beyond_0.05_eV": {"on_each_member's_sign": {"agree": 4, "disagree": 0}, "on_each_pair's_order": {"agree": 6, "disagree": 0}}}, "binding_to_the_vacancy_eV": null, "barrier_eV": null, "activation_over_the_host's_own_atom_eV": null}}, "hops": [{"hop": 1, "cell": 1, "between_sites_of": "W", "no_barrier": "From both sites the guest relaxed to within 1 Å of one place, so it makes no hop between them.", "no_binding": "The guest's places with and without the vacancy are 1.9 Å apart, so the difference between two sites would count as binding.", "doubts": ["At the start, the guest lies over 1 Å from its place in the hop of the host's own atom."], "substitution_energy_eV": {"r²SCAN": 3.97, "PBEsol": 4.05, "RPBE": 4.06}, "barrier_of_the_host's_own_atom_eV": {"r²SCAN": 1.49, "PBEsol": 1.36, "RPBE": 1.4}, "vacancy's_formation_energy_with_no_guest_eV": {"r²SCAN": 2.78, "PBEsol": 2.84, "RPBE": 2.61}, "in_r²SCAN": {"with_no_vacancy": {"distance_from_the_site_Å": 0.2, "neighbours": {"W": {"count": 12, "shortest_Å": 2.6, "mean_Å": 2.83}}, "charge_e": 0.7, "volume_Å³": 6.0, "moment_μB": 0.0}, "at_the_start": {"neighbours": {"W": {"count": 14, "shortest_Å": 2.69, "mean_Å": 3.1}}, "charge_e": 0.73, "volume_Å³": 6.9, "moment_μB": 0.0, "atoms_near": "W -0.35 -2.63 0.43; W 0.19 1.75 -2.09; W 2.16 1.68 0.32; W 1.81 -0.80 2.02; W -1.84 -1.43 -1.64; W -0.32 2.99 0.37; W -2.67 1.24 -0.81; W -2.83 -0.93 0.86; W -1.18 -0.96 2.82; W 0.47 1.53 2.83; W -2.23 1.69 1.86; W 2.46 0.51 -2.45; N 2.47 1.13 2.25; W 3.43 -0.78 -0.30; W 0.38 -1.10 -3.37"}}}, {"hop": 2, "cell": 1, "between_sites_of": "W", "no_barrier": "From both sites the guest relaxed to within 1 Å of one place, so it makes no hop between them.", "no_binding": "The guest's places with and without the vacancy are 1.8 Å apart, so the difference between two sites would count as binding.", "doubts": ["At the start, the guest lies over 1 Å from its place in the hop of the host's own atom."], "substitution_energy_eV": {"r²SCAN": 2.42, "PBEsol": 2.67, "RPBE": 2.55}, "barrier_of_the_host's_own_atom_eV": {"r²SCAN": 0.72, "PBEsol": 0.54, "RPBE": 0.64}, "vacancy's_formation_energy_with_no_guest_eV": {"r²SCAN": 2.78, "PBEsol": 2.98, "RPBE": 2.64}, "in_r²SCAN": {"with_no_vacancy": {"distance_from_the_site_Å": 0.1, "neighbours": {"N": {"count": 2, "shortest_Å": 2.15, "mean_Å": 2.15}, "W": {"count": 12, "shortest_Å": 2.7, "mean_Å": 2.98}}, "charge_e": 0.75, "volume_Å³": 6.2, "moment_μB": 0.0}, "at_the_start": {"neighbours": {"N": {"count": 1, "shortest_Å": 2.4, "mean_Å": 2.4}, "W": {"count": 12, "shortest_Å": 2.77, "mean_Å": 3.12}}, "charge_e": 0.77, "volume_Å³": 7.3, "moment_μB": 0.0, "atoms_near": "N -0.47 0.64 -2.26; W -1.02 2.51 0.58; W 1.40 -0.02 -2.52; W -2.20 0.13 1.88; N -1.25 -2.41 -1.10; W 0.79 -2.60 -1.17; W 2.89 -0.64 -0.11; W -1.25 -2.56 1.05; W -0.04 -0.95 3.02; W 1.61 -2.33 1.45; W -2.13 1.71 -1.80; W 2.14 2.14 -1.35; W 0.19 1.77 2.92; W 2.14 2.53 1.24"}}}, {"hop": 3, "cell": 2, "between_sites_of": "W", "no_barrier": "From both sites the guest relaxed to within 1 Å of one place, so it makes no hop between them.", "no_binding": "The guest's places with and without the vacancy are 1.7 Å apart, so the difference between two sites might count as binding.", "doubts": ["At the start, the guest lies over 1 Å from its place in the hop of the host's own atom."], "substitution_energy_eV": {"r²SCAN": 3.01, "PBEsol": 3.22, "RPBE": 3.15}, "barrier_of_the_host's_own_atom_eV": {"r²SCAN": 0.39, "PBEsol": 0.3, "RPBE": 0.37}, "vacancy's_formation_energy_with_no_guest_eV": {"r²SCAN": 1.91, "PBEsol": 2.06, "RPBE": 1.84}, "in_r²SCAN": {"with_no_vacancy": {"distance_from_the_site_Å": 0.2, "neighbours": {"W": {"count": 12, "shortest_Å": 2.62, "mean_Å": 2.95}}, "charge_e": 0.72, "volume_Å³": 6.6, "moment_μB": 0.0}, "at_the_start": {"neighbours": {"W": {"count": 16, "shortest_Å": 2.92, "mean_Å": 3.32}}, "charge_e": 0.78, "volume_Å³": 8.0, "moment_μB": 0.0, "atoms_near": "W 1.65 -1.43 1.94; W -0.21 2.43 -1.71; W -1.02 -2.80 0.33; W -2.27 -1.37 -1.58; W -0.48 2.95 0.85; W 2.05 2.34 0.02; W 0.24 -2.50 -2.14; W -0.48 0.31 -3.29; N -3.31 0.30 -0.62; W -1.77 1.14 2.74; W -3.20 -0.73 1.16; W 1.19 1.79 2.75; W 2.35 0.93 -2.41; W -2.83 2.05 0.36; W 3.48 -0.61 -0.30"}}}, {"hop": 4, "cell": 3, "between_sites_of": "W", "no_barrier": "From both sites the guest relaxed to within 1 Å of one place, so it makes no hop between them.", "no_binding": "The guest's places with and without the vacancy are 1.8 Å apart, so the difference between two sites might count as binding.", "doubts": ["At the start, the guest lies over 1 Å from its place in the hop of the host's own atom."], "substitution_energy_eV": {"r²SCAN": 1.98, "PBEsol": 2.03, "RPBE": 2.15}, "barrier_of_the_host's_own_atom_eV": {"r²SCAN": 0.61, "PBEsol": 0.49, "RPBE": 0.56}, "vacancy's_formation_energy_with_no_guest_eV": {"r²SCAN": 2.11, "PBEsol": 2.2, "RPBE": 1.99}, "in_r²SCAN": {"with_no_vacancy": {"distance_from_the_site_Å": 0.2, "neighbours": {"N": {"count": 1, "shortest_Å": 2.25, "mean_Å": 2.25}, "W": {"count": 10, "shortest_Å": 2.65, "mean_Å": 3.02}}, "charge_e": 0.73, "volume_Å³": 7.1, "moment_μB": 0.0}, "at_the_start": {"neighbours": {"N": {"count": 1, "shortest_Å": 2.51, "mean_Å": 2.51}, "W": {"count": 13, "shortest_Å": 2.86, "mean_Å": 3.23}}, "charge_e": 0.78, "volume_Å³": 7.9, "moment_μB": 0.0, "atoms_near": "N -1.09 1.64 -1.55; W -0.78 -0.66 2.67; W 1.35 -1.32 -2.24; N 1.29 2.64 -0.61; W -0.65 2.19 2.04; W -0.96 -2.46 -1.71; W 2.82 1.36 -0.45; W 0.79 1.78 -2.50; W -1.19 0.09 -2.99; W -1.84 -2.60 0.91; W -0.65 3.30 -0.35; W -3.08 -0.07 1.42; W 1.96 1.45 2.44; W -2.91 1.82 -0.45; W -3.20 -0.89 -1.00"}}}], "run_times": ["r²SCAN relaxations and elastic bands in our DFT code, for a hop into a vacancy, 3 runs (99 atoms): 30 to 52 s each on one H200.", "searches for lower electronic states, and single points in r²SCAN, PBEsol and RPBE, in our DFT code, 7 runs (99 to 100 atoms): 28 to 94 s each on one H200.", "a search for paths on the learned potential PET-MAD-S 1.6, 4 runs (99 atoms): 54 to 149 s each on 4 vCPUs (AMD EPYC).", "r²SCAN relaxations and elastic bands in our DFT code, for a hop into a vacancy, 5 runs (99 atoms): 15 to 34 s each on one H100.", "searches for lower electronic states, and single points in r²SCAN, PBEsol and RPBE, in our DFT code, 8 runs (99 to 100 atoms): 32 to 51 s each on one H100.", "r²SCAN relaxations in our DFT code, of a guest on the host's site, 4 runs (100 atoms): 182 to 483 s each on 8 vCPUs (AMD EPYC, Intel Xeon).", "r²SCAN relaxation of an element's crystal in our DFT code, 2 runs (1 atoms): 8 to 9 s each on 8 vCPUs (AMD EPYC).", "PBEsol relaxation of an element's crystal in our DFT code, 2 runs (1 atoms): 6 to 7 s each on 8 vCPUs (AMD EPYC).", "RPBE relaxation of an element's crystal in our DFT code, 2 runs (1 atoms): 7 to 8 s each on 8 vCPUs (AMD EPYC)."]}